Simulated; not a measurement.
{"formula": "Mg8IrPd2", "space_group": "Immm", "property": "plasma frequency and Fermi velocity", "method": {"name": "r²SCAN", "program": "The DFT code and BoltzTraP2 26.3.1", "known_error": "In our tests on 28 metals, its plasma frequencies missed the measured ones by 13% in the median and were mostly too high, most of all in the magnets Fe and FeSn, at 1.7 and 2.6 times the measured."}, "notes": ["BoltzTraP2 interpolated the bands from 6298 irreducible k-points. The sums over the Fermi surface are at 300 K, without spin–orbit coupling. The plasma frequency is Drude's, unscreened. All electrons are taken to have one mean free path λ, which isn't calculated. Correlations that make electrons heavier are left out."], "values": {"plasma_frequency_eV": 5.15, "rms_fermi_velocity_1e5_m_per_s": 7.07, "resistivity_times_mean_free_path_1e-16_ohm_m2": 13.7, "lowest_plasma_frequency_eV": 4.08, "highest_plasma_frequency_eV": 5.66, "resistivity_times_mean_free_path_along_best_axis_1e-16_ohm_m2": 11.4, "resistivity_times_mean_free_path_along_worst_axis_1e-16_ohm_m2": 20.7}, "structure": {"cell": {"a": 4.385, "b": 7.273, "c": 12.434}, "sites": [["Mg", "4g", 0, 0.3042, 0], ["Mg", "4i", 0, 0, 0.1409], ["Mg", "8l", 0, 0.2212, 0.3462], ["Ir", "2b", 0, 0.5, 0.5], ["Pd", "4j", 0.5, 0, 0.3048]], "relaxed_in": "r²SCAN", "starting_structure": "a calculated one from the Alexandria database"}, "ground_state": {"method": "r²SCAN", "program": "dft", "energy_above_hull_meV_per_atom": 26, "magnetic_order": "none"}, "notes_on_the_results": {"notes": ["The plasma frequency is 5.66 eV along b, 5.57 along a and 4.08 along c, with a root mean square of 5.15. On their own k-mesh, these sums have 0.37 states per eV and atom at the Fermi level.", "The resistivity times λ is 11.4 × 10⁻¹⁶ Ω m² along b, 12.0 along a and 20.7 along c, with a harmonic mean of 13.7.", "The remaining notes are on the crystal's structure and ground state.", "The crystal's relaxation began in space group C2/m with 11 atoms in the primitive cell, and ended within 0.03 Å of the higher symmetry of space group Immm."]}, "run_times": {"this_property": ["r²SCAN single point with band energies, 14 runs (11 atoms, 240 k-points): from 12 s (bands at 112 k-points) to 37 s (bands at 1,259 k-points) on 16 vCPUs (AMD EPYC), summing to 5.5 min.", "BoltzTraP2, band interpolation and Boltzmann transport, 4 runs (11 atoms, 7 bands): from 10 s (112 irreducible k-points) to 30 s (2,240 irreducible k-points) on 4 vCPUs, summing to 65 s.", "BoltzTraP2, band interpolation and Boltzmann transport (11 atoms, 7 bands, 6,298 irreducible k-points): 1.8 min on 32 vCPUs (AMD EPYC).", "Together these used 2.5 vCPU-hours."]}}